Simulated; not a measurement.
{"film": "amorphous In–Ga–Zn oxide (In:Ga:Zn = 1:3:2)", "defect": "one added H", "method": "Plane-wave PAW DFT in VASP 6.6.1, with the potentials In_d, Ga_d_GW, Zn, O and H, at 450 eV, in a periodic amorphous cell of about 72 metal atoms, made self-consistent at the one k-point (¼, ¼, ¼). Each run begins with a rough one in PBEsol, which in a charged cell gives a BRMIX warning, as it starts from neutral atoms. Every run is a single point at a structure that r²SCAN relaxed in our DFT code, in a cell that a learned potential had quenched. A defect's structure is a minimum from a search about one site. It needn't be the lowest there, nor its charge the stable one. The cell has one defect for about 100 O, and a uniform background cancels any charge. Its O are matched to the perfect film's by the least movement, which also names any vacant site, and a distance from the defect is from the nearest of that site and its H. The O K edge is the absorption of X-rays by one O's 1s electron, in the dipole approximation, as the mean of three polarisations. The cell is made self-consistent, without spin, with a whole 1s electron or half of one taken from that O and from the cell, in the meta-GGA r²SCAN or LAK. With that density held, the empty levels are found at four special k-points. A line's energy is its level, plus the cost in total energy of the whole hole in the same functional, plus one constant for each method, which puts crystalline ZnO's highest peak at 537.6 eV, the median of seven published spectra, which span 1.1 eV. Lines are Gaussians, 1 eV wide at half height, and there are no vibrations or excitations of a second electron. Everything is for 528 to 548 eV. The edge is where the cross-section first reaches 0.25 Mb, the mean energy is weighted by it, and a peak is a maximum that stands out by 3% of the highest. An initial-state shift is the depth of r²SCAN's 1s level with no hole, less the mean in the perfect cell. For that, the levels of the half of the atoms that lie furthest from the defect are aligned with the perfect cell's. The O is the hydroxyl's, or at a vacancy the one within 4 Å whose level the vacancy changes most, up or down. It's compared with the O at the same site of the perfect film. A film's spectrum would be the mean over all its O. The initial-state shifts aren't corrected for the charged defect's periodic images or background. In, Ga and Zn count as bonded to O within 2.65, 2.35 and 2.5 Å, and to H within 2.45, 2.2 and 2.25, and H to O within 1.3.", "film's_making": "The film is modelled by 8 cubic, periodic and stoichiometric cells of 168 atoms, with no surface and no hydrogen of their own. A learned potential cooled each from a melt, at 10 K/ps from 1,900 to 700 K, at no pressure. r²SCAN relaxed the cells to zero pressure, though a cube keeps a shear stress of about 1 GPa, and aged them: it put a vacancy (neutral, and +2) or a proton at each O, or a hydride beside each metal atom, relaxed, undid that and relaxed again, and kept any form that was over 0.04 eV lower with no O–O or metal–metal bond. A wider search can still find lower ones. A sputtered or ALD film isn't made so, and its structure may differ.", "known_errors": "At three sites in r²SCAN with a whole hole, a 3×3×3 mesh in place of the four k-points changed the cross-section by 1% on average, and moved the edge and peaks by at most 0.1 eV, though a faint peak can come or go. No larger cell was tried, and no second code has repeated a spectrum.", "lab_check": "Six measured peaks of crystalline β-Ga₂O₃, In₂O₃ and Mg(OH)₂ were compared with our nearest ones. On the scale that we had fixed beforehand, from the highest peaks of ZnO and MgO, r²SCAN's with a whole hole were 1.0 eV off on average, or 30% of the peaks' spacing, which misses our bar of 15%. That matched different peaks of MgO, so after seeing the spectra we set the scale here on ZnO alone. On it the miss is 0.5 eV (15%) with a whole hole in either functional, which is no fresh test. Half a hole does as well on the oxides, but gives no separate first peak in the hydroxide. The heights weren't checked, and we found no measured spectrum of a film like these or of a defect.", "series": "O K edges: added H atoms in amorphous In–Ga–Zn oxide (In:Ga:Zn = 1:3:2)", "cell": {"name": "cell 8, site 146", "atoms_with_no_defect": "In12 Ga36 Zn24 O96", "side_Å": 12.84, "film's_density_g/cm³": 5.48}, "charge": "+1", "hydrogen_is": "a hydroxyl", "atoms_within_4_Å_of_the_defect_or_described_below,_by_their_numbers_in_this_cell,_xyz_in_Å": "H 168: 0.00 0.00 0.00; O 130: -0.80 0.24 -0.49; O 113: 0.72 -2.02 -0.29; Zn 52: -2.23 0.33 0.92; In 9: -0.75 -1.55 -1.78; Zn 68: -0.14 2.14 -1.46; O 79: -1.09 0.71 2.49; Ga 18: 0.06 -2.41 1.46; O 128: 1.07 -1.25 2.50; O 119: 1.73 1.75 -1.74; O 160: -1.76 -2.26 1.14; O 81: 0.30 -0.45 -3.20; O 163: 2.09 2.44 1.10; Zn 58: 2.12 0.12 -2.72; Ga 22: 0.28 0.03 3.54; Ga 31: 2.43 -2.46 -0.83; O 125: -2.91 2.11 0.21; O 114: -1.70 2.15 -2.56; O 138: 3.27 -1.07 -1.71; Ga 12: 2.84 2.55 -0.56; O 115: -0.27 3.90 -0.37; Ga 21: 2.81 1.40 2.41", "O": "atom 130", "is": "a hydroxyl's O", "neighbours_(and_how_many_O_each_metal_has)": "Zn at 2.01 Å (4 O), In at 2.21 Å (5 O), Zn at 2.23 Å (4 O); H at 0.971 Å", "from_the_defect_Å": 0.97, "in_the_perfect_film": "Zn at 1.89 Å (4 O), Zn at 1.98 Å (4 O), In at 2.04 Å (5 O)", "moved_from_there_Å": 0.33, "initial-state_shift_in_r²SCAN_eV": 0.99, "of_which_the_change_from_the_perfect_film_eV": 1.97, "absorption_in_the_perfect_film": {"cross-section_in_Mb_at_every_0.5_eV_from_528_eV": {"r²SCAN, whole hole": "0.00 0.00 0.00 0.01 0.03 0.10 0.20 0.32 0.45 0.65 0.79 0.84 0.85 0.78 0.63 0.53 0.50 0.55 0.65 0.68 0.62 0.56 0.53 0.60 0.73 0.80 0.74 0.59 0.48 0.40 0.35 0.35 0.36 0.35 0.35 0.36 0.37 0.37 0.35 0.36 0.38", "r²SCAN, half a hole": "0.00 0.00 0.00 0.02 0.07 0.14 0.23 0.34 0.48 0.61 0.69 0.78 0.94 0.98 0.81 0.62 0.55 0.62 0.73 0.77 0.71 0.60 0.58 0.68 0.84 0.98 0.97 0.83 0.66 0.50 0.44 0.43 0.43 0.41 0.41 0.43 0.43 0.40 0.41 0.42 0.42", "LAK, whole hole": "0.00 0.00 0.00 0.01 0.04 0.11 0.22 0.34 0.51 0.73 0.83 0.84 0.81 0.72 0.58 0.49 0.48 0.56 0.65 0.64 0.57 0.51 0.50 0.58 0.70 0.76 0.71 0.56 0.46 0.39 0.35 0.36 0.36 0.34 0.33 0.35 0.36 0.34 0.34 0.36 0.37"}, "peaks_in_eV_(and_Mb)": {"r²SCAN, whole hole": "533.8 (0.85), 537.3 (0.69), 540.5 (0.80)", "r²SCAN, half a hole": "534.3 (0.99), 537.4 (0.77), 540.7 (1.00)", "LAK, whole hole": "533.2 (0.84), 537.2 (0.66), 540.5 (0.76)"}, "edge_eV": {"r²SCAN, whole hole": 531.19, "r²SCAN, half a hole": 531.09, "LAK, whole hole": 531.13}, "mean_energy_eV": {"r²SCAN, whole hole": 538.57, "r²SCAN, half a hole": 538.77, "LAK, whole hole": 538.47}}, "absorption_with_the_defect": {"cross-section_in_Mb_at_every_0.5_eV_from_528_eV": {"r²SCAN, whole hole": "0.00 0.00 0.00 0.00 0.00 0.00 0.00 0.00 0.01 0.06 0.15 0.27 0.50 0.91 1.28 1.36 1.43 1.37 0.98 0.65 0.53 0.54 0.63 0.67 0.68 0.65 0.66 0.68 0.70 0.69 0.63 0.54 0.46 0.45 0.46 0.42 0.37 0.34 0.35 0.34 0.35", "r²SCAN, half a hole": "0.00 0.00 0.00 0.00 0.00 0.00 0.00 0.00 0.03 0.08 0.17 0.27 0.35 0.50 0.67 0.80 1.04 1.39 1.38 1.05 0.75 0.70 0.76 0.83 0.81 0.79 0.78 0.82 0.88 0.89 0.82 0.71 0.66 0.65 0.58 0.51 0.48 0.46 0.43 0.43 0.42", "LAK, whole hole": "0.00 0.00 0.00 0.00 0.00 0.00 0.00 0.00 0.01 0.07 0.15 0.30 0.65 1.11 1.35 1.30 1.32 1.21 0.85 0.58 0.51 0.54 0.62 0.66 0.66 0.60 0.60 0.64 0.67 0.68 0.64 0.55 0.47 0.44 0.46 0.43 0.37 0.34 0.34 0.34 0.35"}, "peaks_in_eV_(and_Mb)": {"r²SCAN, whole hole": "536.2 (1.45), 542.2 (0.70)", "r²SCAN, half a hole": "536.7 (1.44), 539.6 (0.83), 542.2 (0.89)", "LAK, whole hole": "535.0 (1.35), 539.7 (0.67), 542.4 (0.68)"}, "edge_eV": {"r²SCAN, whole hole": 533.45, "r²SCAN, half a hole": 533.4, "LAK, whole hole": 533.38}, "mean_energy_eV": {"r²SCAN, whole hole": 539.32, "r²SCAN, half a hole": 540.06, "LAK, whole hole": 539.27}}, "change_from_the_perfect_film_eV": {"edge": {"r²SCAN, whole hole": 2.26, "r²SCAN, half a hole": 2.31, "LAK, whole hole": 2.26}, "mean energy": {"r²SCAN, whole hole": 0.76, "r²SCAN, half a hole": 1.3, "LAK, whole hole": 0.8}}, "run_times": ["r²SCAN ground state, with core levels and field gradients, in VASP, 2 runs (168 to 169 atoms): 823 to 898 s each on 16 vCPUs (AMD EPYC, Intel Xeon).", "r²SCAN single point with a core hole, and its absorption at that density, in VASP, 2 runs (168 to 169 atoms): 1,780 to 2,945 s each on 16 vCPUs (AMD EPYC).", "r²SCAN single point with half a core hole, and its absorption at that density, in VASP, 2 runs (168 to 169 atoms): 2,332 to 2,957 s each on 16 vCPUs (AMD EPYC, Intel Xeon).", "LAK single point with a core hole, and its absorption at that density, in VASP, 2 runs (168 to 169 atoms): 1,517 to 2,363 s each on 16 vCPUs (AMD EPYC).", "LAK ground state, with core levels and field gradients, in VASP, 2 runs (168 to 169 atoms): 727 to 810 s each on 16 vCPUs (AMD EPYC, Intel Xeon)."]}